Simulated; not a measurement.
{"formula": "YTe", "space_group": "P6_3/mmc", "property": "band gap", "method": {"name": "HSE06, without phonons or spin–orbit coupling", "program": "dft", "known_error": "In our tests HSE06 left no gap in two magnets that are measured to have one of about 1 eV or more."}, "notes": ["The calculation keeps the crystal's symmetry, so it could miss a gap that needs orbitals or charges to order, or atoms to pair."], "caution": "The crystal's structure or ground state is in some doubt; see the notes after the results.", "values": {"band_gap_eV": 0.0, "sizes_of_the_largest_moments_within_atomic_spheres_μB": {"Y": 0.24}}, "measured": ["Measured on TeY (Fm-3m): band gap 0 eV (a metal, no gap)."], "structure": {"cell": {"a": 4.135, "c": 7.908}, "sites": [["Y", "2c", "1/3", "2/3", 0.25], ["Te", "2a", 0, 0, 0]], "relaxed_in": "r²SCAN+rVV10", "starting_structure": "a calculated one from the Alexandria database"}, "ground_state": {"method": "r²SCAN+rVV10", "program": "dft", "energy_above_hull_meV_per_atom": 62, "band_gap_eV": 0.0, "band_gap_with_spin_orbit_eV": 0.0, "magnetic_order": "antiferromagnetic"}, "notes_on_the_results": {"notes": ["The remaining notes are on the crystal's structure and ground state.", "The crystal lies 62 meV per atom above another structure of this formula, one built by analogy with a form of ScTe, in space group P6_3/mmc too but with its atoms arranged differently.", "Another structure of this formula, a measured one (COD 9008769) in space group Fm-3m, lies 27 meV per atom below the crystal.", "Only some starts reach its moments, and DFT often gives such a metal moments that the real one lacks, so this one's may not be real."]}, "run_times": {"this_property": ["HSE06 single point with band energies (4 atoms, 196 k-points, bands at 4 k-points, spin-polarised): 60 s on 16 vCPUs (Intel Xeon)."]}}